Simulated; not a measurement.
{"material": "amorphous Mg₂Ta₂O₇ on monolayer WS₂", "family": "amorphous insulators on monolayer channels", "design": {"channel": "WS2", "host": "Ta", "guest": "Mg", "share": 0.5, "nitrogen": 0}, "what": "one periodic stack of amorphous Mg₂Ta₂O₇ and monolayer WS₂, with two interfaces", "formula": "Mg22Ta22W12H8O81S24", "method": "A stack is periodic, with one perfect trigonal prismatic sheet of 12 formula units between the two faces of a film of the insulator. The film was melted and quenched alone by the learned potential PET-MAD, with every mass set to 25 u, and four hydrogens on each face, which extra anions balance (two H₂O in an oxide). Restraints kept it within 21 Å, the anions apart, and each hydrogen on an anion near its face. That potential, with D3's dispersion, laid the sheet on the film and set the stack's height. Then r²SCAN+rVV10 relaxed its atoms for up to about eight steps at Γ, and r²SCAN at one other k-point lined up the sheet and the film's middle by the potentials at their atoms. The insulator's edges are medians over 6 cells of the glass alone, which PET-MAD quenched and r²SCAN relaxed. They are from PBE0 with 1/ε∞ of exact exchange, in one snapshot of PET-MAD's zero-point and 300 K vibrations. The sheet is cut from the 2H crystal, as r²SCAN+rVV10 relaxes that. Its edges are the free sheet's in HSE06, each moved as spin–orbit coupling moves r²SCAN's. The code is our DFT code, but for the crystal, the spin–orbit shifts and the glass's ε∞, which are VASP's.", "check_against_measurements": {"summary": "This method failed its check, against 20 barriers for holes by photoemission on MoS₂ and WS₂ of one or more layers. A change of insulator was 1.31 eV off (root mean square), where 0.5 was allowed and predicting no change gives 1.28. The values were 1.0 eV off, and the worst, one each of TiO₂ and ZnO, 2.5 eV. Three changes of channel on silica were 0.95 eV off, against 0.57. Six conduction edges by internal photoemission were from 0.4 eV too low to 1.4 eV too high. These figures are from before hydrogen was tethered to the anions in the melt. The channel's gap, which the barrier for electrons subtracts, is unchecked, as are the density, the permittivity and the bonds.", "properties": {}}, "caveats": ["The barriers rest on the dipoles of the film's faces, which the potential and the assumed amount of hydrogen set, and the standard errors leave that out. The potential feels no long-range field, and nothing keeps a film unpolarised. So a stack's barriers are for the film's middle, between faces whose own can differ by 2 eV. An insulator that is grown on a sheet may meet it quite differently, and its screening of the sheet's gap isn't included.", "A stack has a gap if r²SCAN gives it over 0.3 eV at its one k-point. The others are averaged in, and the mean is unsound if they are the majority.", "By our own rule, a cell is partly crystallised if its cations' strongest Bragg peak is over half a perfect crystal's. Glassy ones have 0.15 to 0.4 of it, and some lie between.", "The hybrid's gaps of these glasses can miss those of real films by about 2 eV either way. Silica's is 9.9 eV against a measured 8.9 (Afanas'ev and Stesmans, 2000).", "The quick quench leaves defects in some films, such as molecules of water, or silicon with under four anions."], "this_stack": {"electron_barrier_ev": 1.807, "hole_barrier_ev": 2.397, "r2scan_gap_at_one_k_point_ev": 2.422}, "mean_of_all_stacks": {"electron_barrier_ev": 1.782, "hole_barrier_ev": 2.42, "percent_with_a_gap": 100.0}, "partly_crystallised": false, "strongest_bragg_peak_of_the_cations": 0.236, "closest_pair_across_without_hydrogen": {"atoms": "S–O", "angstrom": 2.78}, "hydrogens_on_no_anion": 0, "oxygens_with_two_or_more_hydrogens": 1, "quench_ps": 14.7, "structure_from_learned_potential": {"lattice_angstrom": [[10.97, 0.0, 0.0], [-5.485, 9.5, 0.0], [0.0, 0.0, 24.336]], "sites_fractional": [["W", 0.1705, 0.6823, 0.0704], ["S", 0.8386, 0.3486, 0.0065], ["S", 0.8376, 0.3494, 0.1348], ["W", 0.3381, 0.0176, 0.07], ["S", 0.0049, 0.6827, 0.0063], ["S", 0.0034, 0.6819, 0.1346], ["W", 0.172, 0.1836, 0.0709], ["S", 0.8379, 0.849, 0.006], ["S", 0.8367, 0.849, 0.1344], ["W", 0.3386, 0.5175, 0.0716], ["S", 0.006, 0.1838, 0.0064], ["S", 0.0047, 0.183, 0.1347], ["W", 0.5067, 0.85, 0.0701], ["S", 0.1718, 0.516, 0.007], ["S", 0.171, 0.5171, 0.1352], ["W", 0.5047, 0.3492, 0.0705], ["S", 0.1706, 0.0166, 0.0066], ["S", 0.1718, 0.0165, 0.1348], ["W", 0.6715, 0.6821, 0.0703], ["S", 0.3386, 0.3527, 0.0081], ["S", 0.339, 0.3502, 0.1355], ["W", 0.8381, 0.0162, 0.0703], ["S", 0.5046, 0.6822, 0.0066], ["S", 0.5063, 0.6843, 0.1349], ["W", 0.6711, 0.1822, 0.0704], ["S", 0.3378, 0.8491, 0.0063], ["S", 0.34, 0.8514, 0.1328], ["W", 0.8382, 0.5153, 0.0701], ["S", 0.5047, 0.1832, 0.0061], ["S", 0.5044, 0.1826, 0.1346], ["W", 0.0046, 0.8491, 0.0707], ["S", 0.6716, 0.5153, 0.0061], ["S", 0.6716, 0.5149, 0.134], ["W", 0.0046, 0.3495, 0.0709], ["S", 0.6724, 0.0165, 0.0059], ["S", 0.6721, 0.0164, 0.1345], ["O", 0.5705, 0.6576, 0.4594], ["O", 0.8783, 0.7125, 0.7474], ["O", 0.6705, 0.5753, 0.6672], ["Mg", 0.9172, 0.3973, 0.6485], ["O", 0.5817, 0.7657, 0.8146], ["Mg", 0.4171, 0.367, 0.7646], ["O", 0.8485, 0.4944, 0.8965], ["O", 0.966, 0.9595, 0.5445], ["O", 0.6562, 0.4417, 0.381], ["Mg", 0.0078, 0.7686, 0.8127], ["O", 0.3511, 0.1643, 0.3949], ["O", 0.2729, 0.1743, 0.7886], ["O", 0.1403, 0.1624, 0.314], ["O", 0.0997, 0.4705, 0.5584], ["O", 0.9265, 0.8154, 0.6314], ["O", 0.1716, 0.5277, 0.6626], ["Ta", 0.2852, 0.0656, 0.4575], ["O", 0.097, 0.7139, 0.3465], ["Ta", 0.7364, 0.7557, 0.6372], ["Ta", 0.849, 0.0398, 0.6964], ["Mg", 0.3163, 0.2928, 0.3497], ["Ta", 0.3624, 0.5795, 0.4392], ["Mg", 0.7297, 0.1006, 0.5905], ["O", 0.4452, 0.7401, 0.3897], ["Ta", 0.7769, 0.4734, 0.439], ["O", 0.3914, 0.2071, 0.687], ["O", 0.0525, 0.3845, 0.7708], ["Ta", 0.7682, 0.5132, 0.7242], ["O", 0.5678, 0.2237, 0.7638], ["O", 0.1873, 0.1682, 0.6076], ["Ta", 0.6491, 0.4887, 0.301], ["Ta", 0.9601, 0.0831, 0.4921], ["O", 0.1911, 0.9244, 0.6533], ["O", 0.1611, 0.9203, 0.8591], ["O", 0.6192, 0.509, 0.7773], ["Mg", 0.6115, 0.0937, 0.4592], ["O", 0.7092, 0.3412, 0.6783], ["O", 0.1398, 0.1138, 0.4662], ["O", 0.854, 0.9391, 0.3523], ["O", 0.7531, 0.9444, 0.6244], ["O", 0.4804, 0.977, 0.8277], ["Ta", 0.5374, 0.1673, 0.6832], ["O", 0.8907, 0.6819, 0.4286], ["O", 0.5552, 0.2851, 0.8747], ["Mg", 0.5627, 0.9013, 0.7662], ["O", 0.7775, 0.0527, 0.7651], ["O", 0.1852, 0.5878, 0.431], ["O", 0.9384, 0.5704, 0.6815], ["O", 0.1966, 0.7491, 0.244], ["O", 0.2071, 0.8718, 0.4396], ["O", 0.2746, 0.4323, 0.3877], ["Mg", 0.722, 0.7277, 0.7803], ["O", 0.3269, 0.7044, 0.7521], ["Mg", 0.0667, 0.3942, 0.3907], ["O", 0.6446, 0.7013, 0.5656], ["O", 0.8367, 0.5187, 0.2794], ["O", 0.6235, 0.0499, 0.3834], ["Ta", 0.518, 0.8935, 0.3406], ["Mg", 0.8257, 0.3573, 0.3189], ["O", 0.7099, 0.8207, 0.71], ["O", 0.4975, 0.9861, 0.7069], ["O", 0.8743, 0.0107, 0.248], ["O", 0.0195, 0.0509, 0.7088], ["O", 0.6316, 0.2886, 0.2941], ["O", 0.9612, 0.5402, 0.4878], ["O", 0.2334, 0.9708, 0.5421], ["Mg", 0.2057, 0.0524, 0.7214], ["O", 0.6584, 0.4728, 0.4995], ["Ta", 0.7601, 0.8046, 0.2795], ["Ta", 0.2238, 0.5029, 0.7355], ["O", 0.3356, 0.7863, 0.6124], ["O", 0.827, 0.4504, 0.7863], ["Mg", 0.3512, 0.3365, 0.6374], ["O", 0.6764, 0.6345, 0.242], ["Mg", 0.2727, 0.8209, 0.8176], ["Mg", 0.9352, 0.1931, 0.8162], ["Ta", 0.1159, 0.9842, 0.5938], ["Mg", 0.6094, 0.2859, 0.548], ["O", 0.3866, 0.9172, 0.3079], ["Ta", 0.9336, 0.3615, 0.5152], ["Ta", 0.9567, 0.1074, 0.3121], ["O", 0.9182, 0.4635, 0.3891], ["O", 0.0482, 0.3706, 0.8792], ["Ta", 0.599, 0.1745, 0.832], ["Ta", 0.5178, 0.5095, 0.5333], ["O", 0.4942, 0.363, 0.5792], ["Mg", 0.6803, 0.5031, 0.8644], ["O", 0.1776, 0.861, 0.7522], ["Ta", 0.948, 0.4618, 0.8461], ["O", 0.3898, 0.5204, 0.5989], ["O", 0.0115, 0.087, 0.8517], ["O", 0.3426, 0.7043, 0.888], ["O", 0.4634, 0.1297, 0.4924], ["O", 0.8637, 0.1994, 0.6623], ["O", 0.4589, 0.3963, 0.2957], ["Ta", 0.076, 0.6817, 0.4181], ["Mg", 0.7657, 0.7727, 0.4132], ["O", 0.5367, 0.5527, 0.8937], ["O", 0.5477, 0.1254, 0.6073], ["Mg", 0.0117, 0.6887, 0.2749], ["Ta", 0.4439, 0.6208, 0.8554], ["Mg", 0.4151, 0.9616, 0.5595], ["Ta", 0.2789, 0.6035, 0.5867], ["O", 0.0885, 0.6449, 0.8314], ["O", 0.955, 0.8296, 0.2632], ["O", 0.3678, 0.6733, 0.5156], ["O", 0.8234, 0.7224, 0.8499], ["O", 0.9449, 0.2701, 0.3277], ["O", 0.7979, 0.9387, 0.4611], ["O", 0.9051, 0.1712, 0.546], ["O", 0.3155, 0.4102, 0.7071], ["Ta", 0.1827, 0.0984, 0.8546], ["Mg", 0.6174, 0.8255, 0.5094], ["O", 0.3052, 0.2224, 0.9082], ["Mg", 0.026, 0.7715, 0.6927], ["O", 0.7091, 0.6768, 0.341], ["O", 0.7885, 0.2325, 0.8457], ["O", 0.5941, 0.9838, 0.5258], ["O", 0.7477, 0.2933, 0.4717], ["O", 0.3322, 0.4799, 0.8063], ["O", 0.3569, 0.4303, 0.4898], ["O", 0.9943, 0.2719, 0.4563], ["O", 0.8092, 0.3325, 0.5746], ["Mg", 0.3017, 0.8306, 0.6922], ["O", 0.6113, 0.8494, 0.2843], ["H", 0.2735, 0.8173, 0.2703], ["H", 0.543, 0.2097, 0.3053], ["H", 0.2361, 0.7738, 0.2076], ["H", 0.0255, 0.9219, 0.2512], ["H", 0.3436, 0.7445, 0.9236], ["H", 0.4073, 0.2564, 0.9031], ["H", 0.0272, 0.3321, 0.9158], ["H", 0.828, 0.7733, 0.8826]]}, "structure_after_r2scan": {"lattice_angstrom": [[10.97, 0.0, 0.0], [-5.485, 9.5, 0.0], [0.0, 0.0, 24.336]], "sites_fractional": [["W", 0.1447, 0.6784, 0.0734], ["S", 0.8111, 0.3434, 0.0085], ["S", 0.8113, 0.344, 0.1377], ["W", 0.3115, 0.0119, 0.0729], ["S", 0.9787, 0.6785, 0.0086], ["S", 0.9775, 0.6772, 0.138], ["W", 0.1455, 0.1791, 0.0732], ["S", 0.8118, 0.8441, 0.0085], ["S", 0.8104, 0.8441, 0.1371], ["W", 0.3123, 0.5124, 0.0741], ["S", 0.9788, 0.1784, 0.0083], ["S", 0.9783, 0.1785, 0.1373], ["W", 0.4792, 0.8452, 0.0734], ["S", 0.1458, 0.5122, 0.0091], ["S", 0.1438, 0.5105, 0.1376], ["W", 0.4778, 0.3442, 0.0726], ["S", 0.144, 0.0113, 0.0088], ["S", 0.1452, 0.012, 0.1378], ["W", 0.6449, 0.6769, 0.0729], ["S", 0.3115, 0.348, 0.0096], ["S", 0.3124, 0.3448, 0.1382], ["W", 0.8117, 0.0116, 0.0729], ["S", 0.4782, 0.6781, 0.0091], ["S", 0.4801, 0.679, 0.1383], ["W", 0.6447, 0.1775, 0.0732], ["S", 0.3118, 0.8445, 0.0088], ["S", 0.3126, 0.8461, 0.1374], ["W", 0.8119, 0.5105, 0.0728], ["S", 0.4783, 0.1773, 0.0084], ["S", 0.478, 0.1781, 0.1375], ["W", 0.9783, 0.8445, 0.0734], ["S", 0.6458, 0.5106, 0.0082], ["S", 0.6443, 0.5088, 0.1366], ["W", 0.9777, 0.3443, 0.073], ["S", 0.6449, 0.0112, 0.0084], ["S", 0.6459, 0.0117, 0.1379], ["O", 0.5794, 0.6585, 0.4588], ["O", 0.8836, 0.7144, 0.7464], ["O", 0.6766, 0.5805, 0.667], ["Mg", 0.9089, 0.3944, 0.6471], ["O", 0.5889, 0.7693, 0.8143], ["Mg", 0.4237, 0.3713, 0.765], ["O", 0.849, 0.4961, 0.8964], ["O", 0.9711, 0.962, 0.5435], ["O", 0.6665, 0.4474, 0.3811], ["Mg", 0.0142, 0.7724, 0.8116], ["O", 0.3585, 0.1656, 0.3932], ["O", 0.283, 0.1773, 0.7888], ["O", 0.1532, 0.1669, 0.312], ["O", 0.1078, 0.4752, 0.5576], ["O", 0.9328, 0.8174, 0.6302], ["O", 0.1922, 0.5426, 0.6621], ["Ta", 0.2939, 0.07, 0.4566], ["O", 0.1011, 0.7301, 0.3466], ["Ta", 0.7432, 0.7596, 0.6358], ["Ta", 0.8525, 0.0419, 0.6965], ["Mg", 0.3273, 0.2979, 0.3486], ["Ta", 0.3713, 0.5826, 0.438], ["Mg", 0.735, 0.1018, 0.5889], ["O", 0.4619, 0.7427, 0.388], ["Ta", 0.7865, 0.4783, 0.4393], ["O", 0.3965, 0.2074, 0.686], ["O", 0.0633, 0.3876, 0.7686], ["Ta", 0.7732, 0.5155, 0.7236], ["O", 0.5827, 0.2286, 0.7616], ["O", 0.1917, 0.1726, 0.607], ["Ta", 0.6602, 0.4929, 0.3009], ["Ta", 0.9672, 0.0857, 0.4909], ["O", 0.1969, 0.9281, 0.6523], ["O", 0.1685, 0.9237, 0.8581], ["O", 0.6264, 0.5117, 0.7777], ["Mg", 0.6183, 0.0972, 0.456], ["O", 0.7106, 0.3472, 0.6749], ["O", 0.1451, 0.1146, 0.464], ["O", 0.8713, 0.9431, 0.3514], ["O", 0.7577, 0.9465, 0.6239], ["O", 0.4872, 0.9829, 0.8264], ["Ta", 0.5427, 0.1692, 0.6816], ["O", 0.8997, 0.687, 0.4301], ["O", 0.559, 0.2885, 0.8724], ["Mg", 0.5661, 0.9029, 0.7658], ["O", 0.7828, 0.0554, 0.7653], ["O", 0.1965, 0.5951, 0.4284], ["O", 0.9437, 0.5712, 0.6806], ["O", 0.1921, 0.6786, 0.2523], ["O", 0.2208, 0.8762, 0.4404], ["O", 0.2828, 0.4354, 0.3866], ["Mg", 0.7281, 0.731, 0.7794], ["O", 0.337, 0.7098, 0.7533], ["Mg", 0.0769, 0.4014, 0.3893], ["O", 0.6524, 0.7051, 0.5642], ["O", 0.8435, 0.5162, 0.2783], ["O", 0.6206, 0.0524, 0.379], ["Ta", 0.5254, 0.8912, 0.3371], ["Mg", 0.8311, 0.3559, 0.3198], ["O", 0.7166, 0.8255, 0.7094], ["O", 0.5026, 0.9879, 0.7057], ["O", 0.8898, 0.0157, 0.2474], ["O", 0.0246, 0.0554, 0.7084], ["O", 0.6366, 0.289, 0.2958], ["O", 0.9704, 0.5434, 0.4867], ["O", 0.2412, 0.9793, 0.5413], ["Mg", 0.2113, 0.0543, 0.7213], ["O", 0.6666, 0.4751, 0.4992], ["Ta", 0.7778, 0.8104, 0.2782], ["Ta", 0.2354, 0.5078, 0.7356], ["O", 0.3457, 0.7931, 0.6096], ["O", 0.837, 0.4528, 0.7846], ["Mg", 0.3582, 0.3394, 0.6362], ["O", 0.6922, 0.6396, 0.2414], ["Mg", 0.2787, 0.8237, 0.8179], ["Mg", 0.944, 0.1982, 0.8156], ["Ta", 0.1219, 0.9887, 0.5932], ["Mg", 0.6153, 0.2886, 0.5473], ["O", 0.3849, 0.8915, 0.3011], ["Ta", 0.9423, 0.3636, 0.5139], ["Ta", 0.97, 0.1127, 0.3116], ["O", 0.9294, 0.4717, 0.3875], ["O", 0.0557, 0.3752, 0.8783], ["Ta", 0.6067, 0.1789, 0.8308], ["Ta", 0.5246, 0.5132, 0.5323], ["O", 0.4993, 0.3644, 0.5777], ["Mg", 0.6829, 0.5082, 0.8649], ["O", 0.1819, 0.8611, 0.7512], ["Ta", 0.9511, 0.4649, 0.8468], ["O", 0.3975, 0.5239, 0.5976], ["O", 0.0198, 0.0903, 0.8506], ["O", 0.3473, 0.714, 0.8851], ["O", 0.4725, 0.1352, 0.4911], ["O", 0.8598, 0.199, 0.662], ["O", 0.4702, 0.4035, 0.2946], ["Ta", 0.0844, 0.6885, 0.4173], ["Mg", 0.7761, 0.7767, 0.4123], ["O", 0.5406, 0.5594, 0.8946], ["O", 0.5539, 0.1274, 0.6057], ["Mg", 0.0213, 0.6843, 0.2739], ["Ta", 0.4496, 0.6275, 0.8553], ["Mg", 0.4224, 0.9655, 0.5575], ["Ta", 0.2863, 0.6076, 0.5865], ["O", 0.092, 0.6475, 0.8319], ["O", 0.9713, 0.8308, 0.2608], ["O", 0.3769, 0.6744, 0.5141], ["O", 0.8291, 0.7263, 0.8491], ["O", 0.9536, 0.2728, 0.3278], ["O", 0.8047, 0.943, 0.4594], ["O", 0.9125, 0.1743, 0.5451], ["O", 0.3254, 0.4143, 0.7063], ["Ta", 0.1909, 0.1018, 0.8546], ["Mg", 0.6235, 0.8281, 0.5076], ["O", 0.3088, 0.2219, 0.9104], ["Mg", 0.0311, 0.7724, 0.6914], ["O", 0.724, 0.6817, 0.3399], ["O", 0.7959, 0.2368, 0.8454], ["O", 0.6015, 0.9877, 0.5232], ["O", 0.7583, 0.2963, 0.469], ["O", 0.3415, 0.485, 0.8059], ["O", 0.3641, 0.4313, 0.4883], ["O", 0.0047, 0.2776, 0.4554], ["O", 0.8143, 0.3326, 0.5724], ["Mg", 0.3077, 0.8314, 0.691], ["O", 0.6288, 0.8541, 0.2833], ["H", 0.2755, 0.764, 0.2707], ["H", 0.5495, 0.2141, 0.3104], ["H", 0.2241, 0.6625, 0.2178], ["H", 0.0488, 0.9258, 0.257], ["H", 0.3251, 0.7301, 0.9219], ["H", 0.4107, 0.2573, 0.904], ["H", 0.0331, 0.3329, 0.9144], ["H", 0.835, 0.7806, 0.8811]]}, "definitions": "The barrier for holes is the channel's valence edge less the insulator's, and that for electrons is the insulator's conduction edge less the channel's. By our own rule, the glass's valence edge passes over one filled level for every 20 anions, which in oxides usually puts it 0.2 to 0.7 eV under the highest, and with nitrogen can put it further. Its conduction edge passes over up to as many empty levels that are spread over fewer than ten atoms.", "run_times": ["r²SCAN and HSE06 on the channel in our DFT code, 2 runs (3 to 12 atoms): 22 to 28 s each on 16 vCPUs (AMD EPYC, Intel Xeon).", "melt, quench and vibrations of the glass with PET-MAD, 6 runs (110 atoms): 1,496 to 3,610 s each on 4 vCPUs (AMD EPYC).", "r²SCAN relaxation of the glass in our DFT code, 6 runs (110 atoms): 138 to 618 s each on 16 vCPUs (AMD EPYC, Intel Xeon).", "levels of the glass in our DFT code, once with HSE06 and twice with dielectric-dependent PBE0, 6 runs (110 atoms): 251 to 332 s each on 16 vCPUs (AMD EPYC).", "melt and quench of the film with PET-MAD, 16 runs (133 atoms): 2,240 to 2,686 s each on 4 vCPUs (AMD EPYC).", "relaxation of the sheet on the film with PET-MAD and D3, 16 runs (169 atoms): 433 to 660 s each on 4 vCPUs (AMD EPYC).", "r²SCAN+rVV10 relaxation of the stack in our DFT code, 16 runs (169 atoms): 65 to 116 s each on 16 vCPUs (AMD EPYC, Intel Xeon)."]}